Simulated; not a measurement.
{"material": "amorphous SiO₂/largely crystalline HfO₂ with an oxide layer of Ac, at 3.6×10¹⁴ cations/cm²", "family": "thinner and thicker dipole layers between amorphous silica and largely crystalline hafnia", "design": {"dopant": "Ac", "codopant": null, "share": 50, "cations": 4}, "added_cations_1e14_per_cm2": {"Ac": 3.63}, "method": "Learned potentials made this structure. NEP89 quenched the two films, and PET-MAD relaxed them, and then, with every mass set to 25 u, melted the middle of the stack at 5000 K, held it at 3200 K for 4.5 ps, cooled it to 1400 K in 9 ps and then to 100 K, and relaxed it. r²SCAN at 500 eV (PAW, Γ point, dipole correction) then relaxed it for up to 12 steps, towards 0.12 eV/Å. Atoms tagged 0 stayed where the potentials put them, and those tagged 2 moved as one body. The undoped stacks' and crystalline oxides' values were calculated beforehand in the DFT code, with the same PAW files. A threshold shift is the vacuum step of a blank, which is the same stack with a layer of HfO₂, less this stack's. The blank's layer has as many cations as this one. What HSE06 adds to the blank is taken from a blank with eight. No cell was tested for whether bonds still join the silica to the hafnia.", "check_against_measurements": "At this dose the method failed its check. With La, Al and Y, mean shifts from the blank were 0.165 V off, where predicting no shift gives 0.166, though the three came out in the measured order. From the stack with no layer, which wasn't the check's zero, they were 0.05 V off. The measured values were interpolated or scaled from other doses, and the other elements and quantities are unchecked at this one. No measured shift was compared for Ac.", "limits": "There is no silicon channel, gate metal or fixed charge, and the layer was put at the interface by hand. The potentials have no explicit long-range electrostatics. PET-MAD's energies favour large dipoles more than r²SCAN's do, so it probably exaggerates differences between layers. The slab's free faces can set its gap. The melt's height is fixed by an assumed volume for each oxide, which the added thickness mostly repeats.", "note": "This is one small glass. Its step scatters from glass to glass by 0.6 to 1.2 V, depending on the layer, so only the mean of many is a prediction. A state's shares are as the DFT code divides it among the atoms, and another division would give other shares.", "zero_of_the_shifts": "The blank only adds HfO₂ to HfO₂, which should shift nothing, yet its vacuum step lies 0.21 ± 0.05 V from that of the stack with no layer, for an unknown cause. So the zero of these shifts is unsure by about that much, and those from the blank were mostly more negative than the measured ones.", "threshold_shift_of_all_cells_V": {"mean": -0.321, "standard_error": 0.074, "cells": 128, "mean_from_the_stack_with_no_layer": -0.108}, "r2SCAN": {"vacuum_step_hafnia_less_silica_eV": -1.021, "slab_gap_eV": 4.17, "highest_filled_state_shares": {"O": 0.95, "Si": 0.0, "Hf": 0.04, "Ac": 0.01}, "lowest_empty_state_shares": {"O": 0.39, "Si": 0.0, "Hf": 0.61, "Ac": 0.0}, "threshold_shift_V": -0.685, "largest_force_left_eV_per_angstrom": 0.047, "dopants": {"Ac": {"effective_coordination_number": 5.56, "oxygen_bond_angstrom": 2.546, "share_of_its_oxygens_on_Si": 0.59, "share_of_its_oxygens_on_Hf": 0.47}}, "Si_O_Si_bridges": 39, "oxygens_on_one_Si": 18, "O_O_bonds": 0}, "structure_from_the_learned_potentials": {"cell_angstrom": [10.5, 10.5, 28.0], "elements": "O O O O O Si Si O Si Si Si Si O O O O O O Si O O O Si O Si Si O Si Si O O O O O O Si O O O O Si O O O O Si Si Si O O O Si Si Si O O O O O O O Si O O O Si O O Si Si O O Hf Hf O Hf Hf O Hf O O O O O Hf O O O O Hf O O Hf Hf Hf Hf Hf O Hf O O Hf Hf O O O O O O O O Hf O O Hf O Hf O O O O O Hf O O Hf O O O O O Hf O O O O Hf O Hf O O O Hf O Ac O Ac O O Ac O O O Ac", "tags": "1110001010101101001111000100110001011100111010110101001111011100011100002121211222111211111221211111222121112222222222212111111221222111211212221111111111", "positions_angstrom": [[5.446, 9.612, 16.193], [1.924, 6.167, 10.528], [8.216, 7.581, 12.291], [3.056, 2.138, 5.216], [9.836, 2.84, 7.508], [6.588, 8.017, 8.465], [8.544, 7.627, 10.721], [6.633, 6.939, 7.261], [2.764, 7.44, 9.852], [5.746, 5.693, 6.773], [5.398, 2.91, 11.365], [9.728, 3.36, 5.954], [7.83, 0.553, 10.067], [3.615, 4.037, 17.196], [7.892, 8.933, 8.31], [2.847, 0.363, 10.88], [4.562, 0.267, 6.383], [6.863, 2.815, 7.448], [4.321, 7.944, 12.568], [1.179, 2.139, 12.138], [6.422, 1.768, 11.895], [4.914, 9.343, 13.121], [1.737, 2.535, 6.049], [1.404, 1.349, 7.125], [3.181, 6.99, 6.628], [0.454, 5.596, 10.04], [0.522, 5.616, 8.457], [4.098, 9.515, 7.249], [7.928, 1.178, 11.583], [3.269, 1.159, 13.401], [2.936, 9.624, 8.401], [5.341, 8.984, 8.138], [10.031, 4.957, 6.079], [8.432, 0.226, 12.733], [1.696, 6.51, 6.227], [2.028, 10.189, 9.647], [5.248, 6.707, 13.079], [7.076, 7.356, 9.927], [3.284, 7.019, 8.263], [5.412, 4.876, 8.134], [2.727, 1.556, 11.975], [0.871, 0.865, 9.435], [3.993, 7.745, 10.909], [1.871, 3.975, 6.818], [3.739, 2.781, 11.534], [6.883, 3.196, 5.854], [10.431, 3.156, 11.747], [3.573, 3.069, 15.887], [3.531, 8.483, 6.127], [10.164, 4.088, 13.037], [0.426, 2.668, 5.093], [5.585, 10.136, 17.699], [5.512, 3.273, 8.248], [0.095, 1.511, 8.081], [9.594, 6.344, 10.524], [9.345, 8.978, 10.248], [0.41, 4.043, 10.488], [9.027, 2.423, 11.402], [6.562, 4.777, 5.724], [5.675, 4.261, 12.162], [6.711, 0.747, 18.087], [8.679, 10.025, 9.153], [9.449, 0.382, 7.983], [4.343, 6.039, 6.048], [8.344, 2.953, 5.246], [6.532, 2.788, 15.329], [5.599, 2.874, 9.77], [1.632, 8.64, 10.049], [0.892, 5.282, 6.919], [4.426, 1.811, 6.006], [4.299, 2.592, 7.429], [5.72, 2.302, 5.158], [7.326, 1.731, 22.477], [0.201, 3.05, 18.657], [2.073, 0.588, 22.896], [0.46, 8.074, 18.713], [3.825, 1.738, 22.476], [6.068, 1.34, 14.888], [9.032, 10.487, 17.493], [2.07, 5.842, 22.904], [0.322, 2.991, 20.898], [9.073, 8.281, 22.845], [5.752, 8.881, 18.867], [9.098, 0.682, 15.67], [5.528, 4.927, 17.539], [5.577, 0.588, 22.9], [5.063, 3.711, 15.216], [4.296, 6.427, 18.016], [1.98, 9.548, 19.255], [7.402, 2.637, 18.862], [9.127, 1.589, 18.736], [0.32, 5.517, 21.089], [3.82, 6.992, 22.474], [1.882, 7.957, 15.106], [9.073, 9.649, 21.367], [4.464, 0.117, 14.632], [7.637, 7.86, 18.777], [5.825, 4.063, 19.219], [9.162, 5.69, 17.006], [7.116, 6.156, 17.664], [9.07, 5.84, 22.907], [0.322, 1.734, 22.477], [5.574, 9.652, 21.371], [4.039, 10.369, 18.212], [5.572, 5.844, 22.903], [9.315, 6.794, 18.824], [7.955, 8.826, 17.052], [10.152, 3.94, 16.827], [7.325, 0.266, 21.079], [5.572, 3.03, 22.851], [9.074, 3.026, 22.859], [2.072, 9.655, 21.368], [2.069, 8.283, 22.84], [0.322, 8.243, 20.887], [7.323, 6.988, 22.476], [0.322, 0.27, 21.081], [9.072, 4.398, 21.384], [7.332, 2.989, 20.898], [5.569, 8.284, 22.846], [2.574, 9.914, 15.294], [3.823, 8.244, 20.888], [0.496, 6.632, 17.039], [2.322, 5.718, 17.559], [1.665, 4.338, 18.973], [2.073, 6.922, 19.224], [2.235, 0.046, 17.22], [6.826, 3.253, 16.932], [7.327, 8.238, 20.889], [3.822, 5.516, 21.091], [2.547, 8.268, 17.114], [3.826, 0.27, 21.083], [5.573, 4.404, 21.381], [2.074, 3.029, 22.851], [1.093, 1.694, 17.418], [8.893, 4.081, 19.112], [8.505, 6.172, 15.231], [0.321, 6.99, 22.473], [2.644, 6.066, 15.497], [3.64, 8.245, 18.807], [9.071, 0.583, 22.897], [9.1, 9.31, 19.29], [7.325, 5.516, 21.09], [2.07, 4.402, 21.38], [3.824, 2.991, 20.894], [8.444, 8.999, 14.35], [2.86, 7.645, 13.299], [7.736, 5.303, 13.118], [7.792, 3.35, 14.541], [0.105, 8.28, 14.513], [10.444, 2.498, 14.935], [0.312, 9.585, 17.279], [3.676, 1.509, 16.221], [2.384, 3.419, 14.879], [3.441, 5.09, 13.315]]}, "structure_after_r2SCAN": {"cell_angstrom": [10.5, 10.5, 28.0], "elements": "O O O O O Si Si O Si Si Si Si O O O O O O Si O O O Si O Si Si O Si Si O O O O O O Si O O O O Si O O O O Si Si Si O O O Si Si Si O O O O O O O Si O O O Si O O Si Si O O Hf Hf O Hf Hf O Hf O O O O O Hf O O O O Hf O O Hf Hf Hf Hf Hf O Hf O O Hf Hf O O O O O O O O Hf O O Hf O Hf O O O O O Hf O O Hf O O O O O Hf O O O O Hf O Hf O O O Hf O Ac O Ac O O Ac O O O Ac", "tags": "1110001010101101001111000100110001011100111010110101001111011100011100002121211222111211111221211111222121112222222222212111111221222111211212221111111111", "positions_angstrom": [[5.071, 9.336, 16.145], [1.888, 6.096, 10.525], [8.098, 7.521, 12.235], [3.056, 2.138, 5.216], [9.836, 2.84, 7.508], [6.588, 8.017, 8.465], [8.517, 7.589, 10.699], [6.633, 6.939, 7.261], [2.712, 7.373, 9.83], [5.746, 5.693, 6.773], [5.264, 2.756, 11.347], [9.728, 3.36, 5.954], [7.786, 0.472, 10.07], [3.22, 3.745, 17.097], [7.892, 8.933, 8.31], [2.732, 0.171, 10.912], [4.562, 0.267, 6.383], [6.863, 2.815, 7.448], [4.193, 7.773, 12.543], [1.029, 2.027, 12.03], [6.311, 1.619, 11.84], [4.779, 9.166, 13.106], [1.737, 2.535, 6.049], [1.404, 1.349, 7.125], [3.181, 6.99, 6.628], [0.415, 5.553, 10.034], [0.522, 5.616, 8.457], [4.098, 9.515, 7.249], [7.866, 1.153, 11.557], [3.076, 1.006, 13.364], [2.936, 9.624, 8.401], [5.341, 8.984, 8.138], [10.031, 4.957, 6.079], [8.479, 0.328, 12.762], [1.696, 6.51, 6.227], [1.963, 10.102, 9.617], [5.095, 6.526, 13.034], [7.056, 7.326, 9.893], [3.284, 7.019, 8.263], [5.412, 4.876, 8.134], [2.569, 1.414, 11.934], [0.859, 0.832, 9.417], [3.925, 7.686, 10.874], [1.871, 3.975, 6.818], [3.607, 2.585, 11.438], [6.883, 3.196, 5.854], [10.314, 3.095, 11.67], [3.227, 2.796, 15.774], [3.531, 8.483, 6.127], [10.019, 3.976, 12.975], [0.426, 2.668, 5.093], [5.183, 9.882, 17.644], [5.512, 3.273, 8.248], [0.095, 1.511, 8.081], [9.559, 6.3, 10.51], [9.337, 8.937, 10.244], [0.362, 3.992, 10.442], [8.885, 2.442, 11.247], [6.562, 4.777, 5.724], [5.474, 4.074, 12.208], [6.287, 0.506, 18.022], [8.687, 10.003, 9.156], [9.449, 0.382, 7.983], [4.343, 6.039, 6.048], [8.344, 2.953, 5.246], [6.238, 2.576, 15.212], [5.555, 2.861, 9.765], [1.545, 8.542, 9.934], [0.892, 5.282, 6.919], [4.426, 1.811, 6.006], [4.299, 2.592, 7.429], [5.72, 2.302, 5.158], [6.916, 1.379, 22.344], [-0.185, 2.745, 18.514], [1.663, 0.235, 22.764], [0.06, 7.741, 18.586], [3.416, 1.386, 22.344], [5.787, 1.105, 14.823], [8.692, 10.215, 17.445], [1.66, 5.489, 22.772], [-0.087, 2.639, 20.765], [8.663, 7.928, 22.713], [5.361, 8.625, 18.802], [8.707, 0.438, 15.645], [5.134, 4.625, 17.399], [5.168, 0.235, 22.767], [4.744, 3.472, 15.172], [3.907, 6.132, 17.877], [1.581, 9.216, 19.136], [7.012, 2.359, 18.737], [8.742, 1.305, 18.683], [-0.089, 5.164, 20.957], [3.411, 6.639, 22.341], [1.588, 7.728, 14.952], [8.664, 9.296, 21.235], [4.178, -0.112, 14.598], [7.221, 7.573, 18.618], [5.417, 3.75, 19.082], [8.774, 5.366, 16.938], [6.697, 5.874, 17.554], [8.661, 5.487, 22.774], [-0.087, 1.382, 22.344], [5.165, 9.3, 21.238], [3.63, 10.081, 18.13], [5.163, 5.491, 22.771], [8.894, 6.503, 18.708], [7.559, 8.601, 16.951], [9.799, 3.634, 16.713], [6.916, -0.086, 20.946], [5.163, 2.677, 22.718], [8.664, 2.674, 22.727], [1.662, 9.302, 21.235], [1.66, 7.93, 22.707], [-0.088, 7.89, 20.754], [6.914, 6.636, 22.344], [-0.088, -0.083, 20.949], [8.663, 4.046, 21.252], [6.923, 2.636, 20.765], [5.16, 7.931, 22.713], [2.254, 9.688, 15.181], [3.414, 7.891, 20.755], [0.106, 6.305, 16.972], [1.923, 5.401, 17.427], [1.288, 4.012, 18.881], [1.691, 6.613, 19.08], [1.851, -0.254, 17.112], [6.543, 3.018, 16.811], [6.918, 7.886, 20.757], [3.412, 5.163, 20.958], [2.166, 8.003, 16.975], [3.417, -0.083, 20.951], [5.163, 4.051, 21.249], [1.665, 2.676, 22.719], [0.695, 1.378, 17.301], [8.509, 3.797, 18.992], [8.177, 5.974, 15.199], [-0.088, 6.638, 22.341], [2.276, 5.82, 15.378], [3.249, 7.93, 18.665], [8.662, 0.23, 22.765], [8.703, 8.993, 19.182], [6.915, 5.163, 20.957], [1.66, 4.049, 21.248], [3.415, 2.639, 20.762], [8.111, 8.883, 14.285], [2.705, 7.468, 13.219], [7.563, 5.186, 13.026], [7.487, 3.146, 14.411], [-0.182, 8.062, 14.385], [10.083, 2.174, 14.769], [-0.063, 9.277, 17.178], [3.363, 1.252, 16.16], [2.07, 3.16, 14.747], [3.209, 4.894, 13.231]]}, "run_times": ["melt and quench of 2 cells with the learned potential PET-MAD, 64 runs (154 atoms): 1,925 to 4,629 s each on 4 vCPUs (AMD EPYC, Intel Xeon).", "r²SCAN relaxation, 128 runs (154 atoms): 229 to 1,231 s each on 16 vCPUs (AMD EPYC, Intel Xeon).", "HSE06 single point, 4 runs (154 atoms): 626 to 1,275 s each on 16 vCPUs (AMD EPYC)."]}